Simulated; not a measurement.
{"formula": "SmRu2B2", "space_group": "Fddd", "property": "relaxed structure and formation energy", "method": {"name": "r²SCAN", "program": "our DFT code", "known_error": "On compounds of trivalent lanthanides with 4f in the core in our tests, it missed measured volumes by 1.5% and five formation enthalpies by 0.1 eV per atom on average. Its competing phases and elements may have used one too. Put on one zero, their energies agreed within 0.13 meV per atom in nine of ten, but about one magnetic run in fifty ended in another state."}, "notes": ["A learned potential took the relaxation's first steps, and DFT finished it. No distortion of lower symmetry was looked for, except any that an order of spins or orbitals brings, so the crystal may be unstable against one.", "The hull is built from a list of measured and predicted phases of these elements, in the same method. Most of those were relaxed by a learned potential and then loosely by DFT, which in a few left the potential's cell as it was.", "The states at the Fermi level are averaged over about 0.1 eV.", "Our list of phases has no other structure of this formula, so none was compared.", "Sm is calculated as trivalent, with its 4f electrons held in the core, so their moment and levels are left out. Its PAW file is pslibrary's, regenerated with an added f projector that was set by agreement with VASP.", "Holding 4f in the core leaves false steps in formation energy from one lanthanide to the next. The energy above the hull mostly cancels these steps. A frozen 4f shell overstates the lanthanides' contraction. In our r²SCAN tests against measured cells, insulators' volumes were typically 2% too large with Pr or Nd and 1 to 2% too small with Dy to Tm, against 0.5% too large with Y, La or Lu."], "structure": {"origin_choice": 2, "cell": {"a": 6.549, "b": 9.025, "c": 9.856}, "sites": [["Sm", "8a", 0.125, 0.125, 0.125], ["Ru", "16g", 0.125, 0.125, 0.4876], ["B", "16f", 0.125, 0.4399, 0.125]], "relaxed_in": "r²SCAN", "before_relaxation": {"source": "a calculated one from the Materials Project", "space_group": "Fddd", "origin_choice": 2, "cell": {"a": 6.551, "b": 9.028, "c": 9.874}, "sites": [["Sm", "8a", 0.125, 0.125, 0.125], ["Ru", "16g", 0.125, 0.125, 0.4876], ["B", "16f", 0.125, 0.44, 0.125]]}}, "values": {"formation_energy_eV_per_atom": -0.608, "energy_above_hull_meV_per_atom": 0, "band_gap_eV": 0.0, "states_at_fermi_level_per_eV_per_atom": 0.34, "unenhanced_sommerfeld_coefficient_mJ_per_K2_per_mol_of_atoms": 0.8, "density_g_per_cm3": 8.53, "volume_Å3_per_atom": 14.56, "magnetic_order_without_4f_moments": "none", "dimensions_of_bonding": 3, "is_polar": false, "nearest_neighbours_Å": {"Ru–B": 2.06, "Sm–B": 2.84}, "neighbours": {"Sm": "6 B (2 at 2.84 and 4 at 3.02 Å), 4 Ru at 3.00 Å and 4 Sm at 3.72 Å [4 more B at 3.68 Å]", "Ru": "4 B (2 at 2.06 and 2 at 2.15 Å), 3 Ru (1 at 2.71 and 2 at 2.80 Å) and 2 Sm at 3.00 Å [RuB₄ tetrahedron, angles 97 to 124°]", "B": "4 Ru (2 at 2.06 and 2 at 2.15 Å) and 3 Sm (1 at 2.84 and 2 at 3.02 Å)"}, "lowest_mixture_of_other_formulas": [{"formula": "Sm3Ru8B6", "space_group": "Fmmm", "share_of_atoms": 0.586, "formation_energy_eV_per_atom": -0.517, "structure_is_by_analogy": true}, {"formula": "Sm2Ru7B8", "space_group": "P4_2/m", "share_of_atoms": 0.234, "formation_energy_eV_per_atom": -0.563, "structure_is_by_analogy": true}, {"formula": "Sm5Ru2B6", "space_group": "R-3m", "share_of_atoms": 0.179, "formation_energy_eV_per_atom": -0.55, "structure_is_by_analogy": true}], "energy_above_that_mixture_meV_per_atom": -74}, "notes_on_the_results": {"notes": ["The formation energy is relative to rhombohedral Sm, hcp Ru and α-rhombohedral B.", "The relaxed crystal is itself among the listed phases, one from the Materials Project, and the Materials Project or the COD lists a sample in its space group.", "No lower state came from starting with parallel spins."]}, "run_times": {"relaxation_and_ground_state": ["The learned potential PET-OMat, first guess at the structure, which DFT may not use (10 atoms): 9 s on 4 vCPUs (Intel Xeon).", "Our DFT code, r²SCAN single point, 5 runs (10 atoms): from 12 s (256 k-points, light settings) to 21 s (9×9×9 k-mesh) on 4 vCPUs (AMD EPYC), summing to 84 s.", "Our DFT code, r²SCAN relaxation (10 atoms, 256 k-points, 5 steps): 12 s on 16 vCPUs (AMD EPYC).", "Our DFT code, r²SCAN single point with band energies (10 atoms, 7×7×7 k-mesh, bands at 254 k-points): 12 s on 16 vCPUs (AMD EPYC).", "Together these used 13 vCPU-minutes."]}}